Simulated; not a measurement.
{"formula": "AgCuAsO4", "space_group": "I-4", "property": "refractive index and optical absorption", "method": {"name": "r²SCAN by independent particles, moved to HSE06's gap, without excitons, local fields, phonons or spin–orbit coupling", "program": "dft", "known_error": "We have no test on magnets, and in our tests on 54 other crystals with direct gaps over 1.2 eV, it missed the refractive index measured below the gap by 3% on average."}, "notes": ["The onsets share the error of HSE06's gap. In our tests on nine magnetic oxides of copper, HSE06's gap was always wider than the measured one, by 1.4 eV on average.", "The remaining notes are on the crystal's structure and ground state.", "r²SCAN binds monovalent Cu in oxides too weakly against divalent Cu and the metal, by about 0.1 eV for each Cu atom in our test against measurement. So it makes Cu₂O unstable against CuO and Cu, though the real one is stable.", "r²SCAN can choose the wrong magnetic order, or give one to a crystal that really has none."], "caution": "Some of these results are doubtful; see the notes after them.", "values": {"refractive_index_at_long_wavelengths": 2.05, "electronic_permittivity": 4.22, "refractive_index_at_589_nm": 2.23, "refractive_index_at_589_nm_by_polarisation": {"across c": 2.33, "along c": 2.0}, "birefringence_at_long_wavelengths": 0.228, "birefringence_at_589_nm": 0.356, "abbe_number": 5.0, "onset_of_direct_absorption_at_1_per_μm_eV": 2.96, "onset_above_band_gap_eV": 0.17, "onset_of_direct_absorption_at_10_per_μm_eV": 2.97, "direct_absorption_at_589_nm_per_μm": 0, "efficiency_of_an_ideal_solar_cell_0.5_μm_thick_by_direct_absorption_percent": 4.7}, "structure": {"cell": {"a": 5.667, "c": 5.89}, "sites": [["Ag", "2a", 0, 0, 0], ["Cu", "2b", 0, 0, 0.5], ["As", "2c", 0, 0.5, 0.25], ["O", "8g", 0.1448, 0.2978, 0.4112]], "relaxed_in": "r²SCAN", "starting_structure": "a calculated one from the Alexandria database"}, "ground_state": {"method": "r²SCAN", "program": "dft", "energy_above_hull_meV_per_atom": 38, "magnetic_order": "antiferromagnetic"}, "notes_on_the_results": {"notes": ["Every transition is moved up by 1.98 eV, which makes the least direct gap 2.96 eV, as in HSE06. The band gap in HSE06 is 2.79 eV, and without phonons nothing is absorbed between the two.", "The transition across r²SCAN's least direct gap is weak: its Kane energy 2|p|²/m is 0.17 eV, as a mean over polarisations (0.17 across c and 0.19 along c). No transition at that point up to 3.0 eV higher has a mean Kane energy of 1 eV. But absorption is strong just above that gap, so the transition across the least direct gap doesn't describe the edge.", "Up to 10 eV, the mean ε₂, smoothed, has 5 peaks, of which the lowest in energy and the most prominent are 9.1 at 3.1 eV, 1.4 at 4.7 eV, 1.7 at 6.1 eV and 3.9 at 9.5 eV.", "Sunlight (AM1.5G) offers 3.1 mA/cm² above the band gap of 2.79 eV, of which a film 500 nm thick on a mirror, with no reflection at its front, absorbs 2.1 by direct transitions. With only the radiative loss of a perfect absorber with that gap, a film's efficiency would be 4.7%. That is as uncertain as the absorption near the edge.", "The shift exceeds the gap that it corrects, so the strength of the absorption near the edge is uncertain. Where that absorption is strong, the index is uncertain too, even at long wavelengths. In a magnet one shift for all transitions is crude, and those within an ion's own shell, which colour many such crystals, are missing. Local fields, which are strong in a molecule or a molecular ion, would lower the index most along its bonds, and can halve the birefringence.", "The order of its spins splits polarisations that the given structure makes alike, so the spread of the onsets is unsure, and the birefringence may owe something to that order.", "The remaining notes are on the crystal's structure and ground state.", "Without a U, the gap in r²SCAN of a compound with moments on an open d shell can be several times too narrow."]}, "run_times": {"this_property": ["HSE06 single point with band energies (14 atoms, 48 k-points, bands at 9 k-points, spin-polarised): 97 s on 16 vCPUs (AMD EPYC).", "r²SCAN single point with independent-particle optics, 2 runs (14 atoms, 256 k-points, spin-polarised): 36 s (1 k-point for the optics, 19 empty bands) and 10 min (42 empty bands) on 16 vCPUs (AMD EPYC).", "Together these used 3.3 vCPU-hours."]}}